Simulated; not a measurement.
{"formula": "CdBeSe2", "space_group": "Pna2_1", "property": "band gap", "method": {"name": "HSE06, without phonons or spin–orbit coupling, but for the values that name the coupling", "program": "dft", "known_error": "In our tests on 150 semiconductors to which it gave 1 to 4 eV, HSE06 missed the measured gap by 0.3 eV on average, and was up to about 1 eV too narrow in ionic ones."}, "notes": ["The change that spin–orbit coupling makes to the gap is from HSE06 made self-consistent with it.", "In our tests on 16 gaps under 4 eV, HSE06 with the coupling was 0.2 eV narrower than measured on average, and it can be 1 eV narrower in an ionic crystal."], "structure": {"cell": {"a": 6.785, "b": 8.032, "c": 6.525}, "sites": [["Cd", "4a", 0.0887, 0.1227, 0], ["Be", "4a", 0.0719, 0.6258, 0.0014], ["Se", "4a", 0.0534, 0.5982, 0.6575], ["Se", "4a", 0.109, 0.1518, 0.5961]], "relaxed_in": "r²SCAN", "starting_structure": "a calculated one from the Alexandria database"}, "values": {"band_gap_eV": 2.82, "gap_type": "direct", "valence_top_at": "Γ", "conduction_bottom_at": "Γ", "least_direct_gap_eV": 2.82, "band_gap_with_spin_orbit_eV": 2.69, "least_direct_gap_with_spin_orbit_eV": 2.69}, "ground_state": {"method": "r²SCAN", "program": "dft", "energy_above_hull_meV_per_atom": 26, "band_gap_eV": 2.38, "magnetic_order": "none"}, "run_times": {"this_property": ["HSE06 single point, 2 runs (16 atoms): 20 s (3×3×3 k-mesh) and 33 s (36 k-points) on 16 vCPUs (AMD EPYC).", "r²SCAN+SOC single point with band energies (16 atoms, 3×3×3 k-mesh, with a search for the band edges over many further k-points): 26 s on 16 vCPUs (AMD EPYC).", "HSE06+SOC single point (16 atoms, 3×3×3 k-mesh): 1.9 min on 32 vCPUs (AMD EPYC).", "Together these used 82 vCPU-minutes."]}}